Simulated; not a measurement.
{"material": "W(110) on HfN(110) (rock salt structure)", "family": "metal films on conducting carbides and nitrides", "design": {"metal": "W(110)", "substrate": "HfN(110)"}, "interface": "W(110) on HfN(110) (rock salt structure)", "metal_structure": "bcc", "model": "A clean film on a clean face, at 0 K. It is strained to a common cell with at least six of its atoms to a layer, and never to a smaller one or a multiple of that, even where the two lattices match, so it usually meets the face at many different sites. The work of adhesion is the work to part them, or twice the metal's surface energy if that is less. The contact angle follows from it by the Young–Dupré equation.", "method": "r²SCAN+rVV10 with PAW at 450 eV, in the DFT code. The learned potential PET-MAD searched for the face's reconstruction and the film's placing, and DFT relaxed the lowest that it found, with the ceramic's lower half held and the film's outer layers rigid. There is no dipole correction. Each material's crystal and surface energy, and an insulator's band edges, were calculated once beforehand, and aren't among this design's timed runs.", "check_against_measurements": {"summary": "The work of adhesion was compared with published wetting, mostly read at second hand (Samsonov 1980, Xiao 1996, Nicholas 1998, Frage 2002, and others). Nearly all is of liquid drops, whose works were divided by 0.78, the median ratio of the liquids' measured tensions to the calculated surface energies. Only six pairs on these crystals were scored, too few for a verdict. Changes between Ag, Cu, Co and Ni on TiN were 0.89 J/m² off, against 1.68 for predicting none. The one change of substrate was 2.7 J/m² off, against a single doubtful angle for Co on ZrN, so the least change is supported only for a change of metal. On TiN and TiC, Ag, Cu, Co and Sn came out 0.5 to 1.2 J/m² too high. Pairs that reacted in the laboratory or were disputed were left out, though some are allowed here, such as Co on TiC. The angle was not scored, and the height is unchecked. Those six are all on the rock salt structure. Two that were found later, Cu on Mo₂C and Ag on Ti₂SnC, were missed by 0.1 and 0.2 J/m². The second was calculated to wet fully, so its value is just twice silver's surface energy. The other structures are unchecked, as are films of Sb, Bi and compounds.", "properties": {"work of adhesion": {"bar": "missed, with an error in a change of 1.30 J/m² where at most 0.45 was allowed, on 4 independent changes where 8 were needed", "least_change_taken_as_resolved": "1.5 J/m²"}}}, "work_of_adhesion_J_per_m2": 4.34, "work_to_part_J_per_m2": 4.34, "work_to_part_before_sides_relax_J_per_m2": 4.7, "work_to_part_by_PET_MAD_J_per_m2": 3.84, "contact_angle_degrees": 84, "metal_surface_energy_J_per_m2": 3.91, "ceramic_surface_energy_mean_of_both_faces_J_per_m2": 3.13, "first_layer_above_highest_ceramic_atom_angstrom": 2.23, "first_layer_to_nearest_ceramic_atom": {"W–N": {"least_angstrom": 2.21, "mean_angstrom": 2.76}, "W–Hf": {"least_angstrom": 2.76, "mean_angstrom": 2.82}}, "area_angstrom2": 43.2, "film_principal_strains": [0.0099, 0.0099], "angle_as_laid_between_film_shortest_in_plane_bond_and_face_shortest_repeat_degrees": 15.8, "k_mesh": [5, 3, 1], "structure_relaxed_by_PET_MAD": {"cell_angstrom": [[3.193, 4.515, 0.0], [-6.385, 4.515, 0.0], [0.0, 0.0, 27.895]], "elements": ["N", "N", "N", "Hf", "Hf", "Hf", "N", "N", "N", "Hf", "Hf", "Hf", "N", "N", "N", "Hf", "Hf", "Hf", "N", "N", "N", "Hf", "Hf", "Hf", "N", "N", "N", "Hf", "Hf", "Hf", "N", "N", "N", "Hf", "Hf", "Hf", "W", "W", "W", "W", "W", "W", "W", "W", "W", "W", "W", "W", "W", "W", "W", "W", "W", "W", "W", "W", "W", "W", "W", "W"], "positions_angstrom": [[-3.194, 6.777, 5.567], [-0.002, 2.262, 5.567], [-3.194, 2.262, 5.567], [-3.194, 4.519, 5.5], [-0.002, 0.004, 5.5], [-0.002, 4.519, 5.5], [-1.598, 4.52, 7.036], [-4.79, 4.52, 7.036], [1.595, 4.52, 7.036], [-1.598, 6.777, 6.962], [1.594, 2.262, 6.962], [-1.598, 2.262, 6.962], [-3.193, 6.772, 8.647], [-0.0, 2.258, 8.647], [-3.193, 2.258, 8.647], [-3.193, 4.515, 8.647], [0.0, 0.0, 8.647], [-0.0, 4.515, 8.647], [-1.596, 4.518, 10.27], [-4.772, 4.517, 10.267], [1.579, 4.518, 10.267], [-1.595, 6.769, 10.242], [1.594, 2.26, 10.242], [-1.603, 2.267, 10.242], [-3.211, 6.773, 11.842], [0.016, 2.258, 11.842], [-3.194, 2.258, 11.85], [-3.18, 4.516, 11.943], [-0.005, 0.002, 11.881], [-0.022, 4.517, 11.946], [-1.598, 4.516, 13.514], [-4.825, 4.497, 13.379], [1.631, 4.537, 13.379], [-1.617, 6.805, 13.394], [1.594, 2.257, 13.472], [-1.582, 2.229, 13.394], [-0.768, 5.605, 15.724], [0.771, 7.959, 15.721], [-1.821, 8.756, 15.564], [-4.56, 9.323, 15.566], [-3.394, 6.458, 15.862], [-2.988, 11.621, 15.864], [-0.261, 4.167, 17.949], [1.316, 6.402, 17.93], [-1.311, 7.16, 17.929], [-3.976, 7.931, 17.94], [0.263, 9.395, 17.949], [-2.406, 10.147, 17.94], [-0.797, 5.651, 20.159], [0.8, 7.909, 20.159], [-1.861, 8.661, 20.159], [-4.522, 9.414, 20.159], [-3.457, 6.404, 20.159], [-2.925, 11.671, 20.159], [-0.265, 4.146, 22.394], [1.332, 6.404, 22.394], [-1.329, 7.156, 22.394], [-3.989, 7.909, 22.394], [0.267, 9.414, 22.394], [-2.393, 10.166, 22.394]]}, "structure_relaxed_by_DFT": {"cell_angstrom": [[3.193, 4.515, 0.0], [-6.385, 4.515, 0.0], [0.0, 0.0, 27.895]], "elements": ["N", "N", "N", "Hf", "Hf", "Hf", "N", "N", "N", "Hf", "Hf", "Hf", "N", "N", "N", "Hf", "Hf", "Hf", "N", "N", "N", "Hf", "Hf", "Hf", "N", "N", "N", "Hf", "Hf", "Hf", "N", "N", "N", "Hf", "Hf", "Hf", "W", "W", "W", "W", "W", "W", "W", "W", "W", "W", "W", "W", "W", "W", "W", "W", "W", "W", "W", "W", "W", "W", "W", "W"], "positions_angstrom": [[-3.194, 6.777, 5.567], [-0.002, 2.262, 5.567], [-3.194, 2.262, 5.567], [-3.194, 4.519, 5.5], [-0.002, 0.004, 5.5], [-0.002, 4.519, 5.5], [-1.598, 4.52, 7.036], [-4.79, 4.52, 7.036], [1.595, 4.52, 7.036], [-1.598, 6.777, 6.962], [1.594, 2.262, 6.962], [-1.598, 2.262, 6.962], [-3.193, 6.772, 8.647], [0.0, 2.258, 8.647], [-3.193, 2.258, 8.647], [-3.193, 4.515, 8.647], [0.0, 0.0, 8.647], [0.0, 4.515, 8.647], [-1.598, 4.514, 10.269], [-4.784, 4.512, 10.269], [1.589, 4.516, 10.269], [-1.592, 6.761, 10.262], [1.596, 2.257, 10.254], [-1.602, 2.267, 10.262], [-3.217, 6.778, 11.838], [0.021, 2.253, 11.838], [-3.195, 2.258, 11.846], [-3.177, 4.507, 11.933], [-0.002, -0.0, 11.894], [-0.02, 4.524, 11.934], [-1.598, 4.515, 13.466], [-4.824, 4.49, 13.357], [1.628, 4.542, 13.357], [-1.619, 6.79, 13.381], [1.595, 2.257, 13.439], [-1.578, 2.243, 13.381], [-0.77, 5.599, 15.723], [0.771, 7.957, 15.721], [-1.828, 8.747, 15.542], [-4.557, 9.322, 15.543], [-3.405, 6.43, 15.83], [-2.98, 11.64, 15.829], [-0.257, 4.16, 17.916], [1.317, 6.395, 17.892], [-1.315, 7.162, 17.892], [-3.967, 7.923, 17.901], [0.258, 9.396, 17.916], [-2.416, 10.148, 17.9], [-0.797, 5.65, 20.122], [0.799, 7.907, 20.122], [-1.861, 8.66, 20.122], [-4.522, 9.412, 20.122], [-3.458, 6.402, 20.122], [-2.926, 11.67, 20.122], [-0.265, 4.145, 22.357], [1.331, 6.402, 22.357], [-1.329, 7.155, 22.357], [-3.99, 7.907, 22.357], [0.267, 9.412, 22.357], [-2.394, 10.165, 22.357]]}, "run_times": ["search of a film's placings with PET-MAD (60 atoms): 34 s on 16 vCPUs (AMD EPYC).", "r²SCAN+rVV10 relaxation of a slab, 5 runs (24 to 60 atoms): 40 to 193 s each on 16 vCPUs (AMD EPYC, Intel Xeon)."]}